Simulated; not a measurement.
{"formula": "Sr2TmSbO6", "space_group": "P2_1/c", "property": "Mössbauer parameters", "of": {"nucleus": "121Sb"}, "method": {"name": "r²SCAN", "program": "our DFT code", "known_error": "In our tests its isomer shifts missed 16 measured ones by 0.5 mm/s on average, and its quadrupole couplings missed 83 measured ones of various elements, three of them Sb's, by 10% in the median."}, "notes": ["The parameters are for atoms at rest. Velocities are for the γ ray of 37.13 keV. The coupling is eQVzz, for the ground level's tabulated quadrupole moment Q of −543 mb (Stone, IAEA, INDC(NDS)-0833, 2021).", "The isomer shift is against InSb, from the density at the nucleus by a straight line that is fitted to the measured shifts of 16 sites. In our tests that line put InSb itself at +0.47 mm/s, and not at zero. How well it ranks similar crystals hasn't been tested. Any hyperfine field from the 4f moments of Tm is left out.", "Spin–orbit coupling is left out, which can move the gradients at and beside Sb. In our tests it moved some heavy elements' by next to nothing, and Bi's in Bi₂Se₃ by over half.", "The remaining notes are on the crystal's structure and ground state.", "Tm is calculated as trivalent, with its 4f electrons held in the core, so their moment and levels are left out. Its PAW file is pslibrary's, regenerated with an added f projector that was set by agreement with VASP.", "Tm's empty 4f level may really lie below the conduction band, and narrow the gap.", "The gap in r²SCAN is usually too narrow, unless a real 4f level lies inside it.", "The ground state's values with spin–orbit coupling are our DFT code's without it, plus the changes that VASP finds in r²SCAN, since our DFT code can't add it with our PAW files that hold 4f electrons in the core."], "caution": "The crystal's structure or ground state is in some doubt; see the notes after the results.", "structure": {"cell": {"a": 5.784, "b": 5.813, "c": 10.011, "beta": 125.12}, "sites": [["Sr", "4e", 0.2569, 0.0285, 0.7505], ["Tm", "2a", 0, 0, 0], ["Sb", "2d", 0.5, 0, 0.5], ["O", "4e", 0.1926, 0.016, 0.2626], ["O", "4e", 0.2664, 0.7059, 0.0363], ["O", "4e", 0.3343, 0.2286, 0.0377]], "relaxed_in": "r²SCAN", "starting_structure": "a calculated one from the Open Quantum Materials Database"}, "values": {"sites": {"Sb": {"isomer_shift_mm_per_s": 8.47, "quadrupole_coupling_mm_per_s": -0.31, "Vzz_1e21_V_per_m2": 0.71, "asymmetry": 0.79, "Vzz_axis": "at 52° to its shortest bond (to O)"}}}, "ground_state": {"method": "r²SCAN", "program": "our DFT code", "energy_above_hull_meV_per_atom": 0, "magnetic_order_without_4f_moments": "none"}, "notes_on_the_results": {"notes": ["By Löwdin's projections, Sb's valence shell holds 0.93 s and 1.79 p electrons, of which the p orbital along the axis of Vzz holds 0.59 electrons, and the two across it 0.60 each on average. These counts move charge from anions to cations, so they compare only between sites with like neighbours, and to about 0.03 electron. In our tests an imbalance of under 0.2 electron followed the gradient poorly. In a few test crystals an s electron was worth about −19 mm/s of shift, and a p electron +1.", "The remaining notes are on the crystal's structure and ground state.", "Learned potentials relaxed some other structures of this formula and put them higher, and DFT didn't calculate them, so one may still be lower."]}, "run_times": {"this_property": ["Our DFT code, r²SCAN single point with electric field gradients (20 atoms, 150 k-points): 12 s on 16 vCPUs (AMD EPYC).", "Our DFT code, r²SCAN single point (20 atoms, 150 k-points): 12 s on 16 vCPUs (AMD EPYC).", "Together these used 6.4 vCPU-minutes."]}}